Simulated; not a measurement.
{"formula": "KRhO2", "space_group": "P6_3/mmc", "property": "refractive index and optical absorption", "method": {"name": "r²SCAN by independent particles, moved to HSE06's gap, without excitons, local fields, phonons or spin–orbit coupling", "program": "dft", "known_error": "In our tests on 54 crystals with direct gaps over 1.2 eV, it missed the refractive index measured below the gap by 3% on average, while Abbe numbers were about a quarter too high, and absorption near the edge was often only half the measured."}, "notes": ["If this gap lies between the filled and the empty d levels of Rh, excitations within that shell can absorb light far below it.", "The onsets share the error of HSE06's gap. In our tests on 13 compounds of Ru, Rh or Os without moments, to which it gave under 2.3 eV, HSE06's gap was always wider than the measured one, by 0.35 eV on average.", "Coordinates of k are in the reciprocal axes of the conventional cell.", "The remaining notes are on the crystal's structure and ground state.", "In our tests on compounds of Rh, Ir, Pd, Pt or Au with oxygen or a halogen, the gap in r²SCAN was typically 30 to 50% narrower than HSE06's, which may itself be too wide."], "structure": {"cell": {"a": 3.191, "c": 11.394}, "sites": [["K", "2c", "1/3", "2/3", 0.25], ["Rh", "2a", 0, 0, 0], ["O", "4f", "1/3", "2/3", 0.5851]], "relaxed_in": "r²SCAN", "starting_structure": "a calculated one from the Open Quantum Materials Database"}, "values": {"refractive_index_at_long_wavelengths": 2.29, "electronic_permittivity": 5.25, "refractive_index_at_589_nm": 2.39, "refractive_index_at_589_nm_by_polarisation": {"across c": 2.52, "along c": 2.11}, "birefringence_at_long_wavelengths": 0.338, "birefringence_at_589_nm": 0.411, "abbe_number": 16, "onset_of_direct_absorption_at_1_per_μm_eV": 3.58, "onset_above_band_gap_eV": 0.35, "onset_of_direct_absorption_at_10_per_μm_eV": 3.74, "direct_absorption_at_589_nm_per_μm": 0, "efficiency_of_an_ideal_solar_cell_0.5_μm_thick_by_direct_absorption_percent": 0.9}, "ground_state": {"method": "r²SCAN", "program": "dft", "energy_above_hull_meV_per_atom": 0, "magnetic_order": "none"}, "notes_on_the_results": {"notes": ["Every transition is moved up by 1.46 eV, which makes the least direct gap 3.49 eV, as in HSE06. The band gap in HSE06 is 3.23 eV, and without phonons nothing is absorbed between the two.", "The transition across r²SCAN's least direct gap, at a point near k = (0.24, 0, 0), is weak: its Kane energy 2|p|²/m is 0.02 eV, as a mean over polarisations (0.00 across c and 0.05 along c). The first transition at that point whose mean Kane energy is 1 eV or more lies 2.48 eV higher.", "The polarisations' onsets lie close together: their spread, from where one reaches 1 per μm to where all do, is 0.05 eV.", "Up to 10 eV, the mean ε₂, smoothed by 0.1 eV, has 7 peaks, of which the lowest in energy and the most prominent are 4.6 at 3.9 eV, 5.6 at 4.5 eV, 8.1 at 6.2 eV and 9.3 at 7.2 eV."]}, "run_times": {"this_property": ["HSE06 single point with band energies (8 atoms, 98 k-points, bands at 9 k-points): 14 s on 16 vCPUs (Intel Xeon).", "r²SCAN single point with independent-particle optics (8 atoms, 243 k-points, 72 bands, k·p interpolation between the k-points): 29 s on 4 vCPUs (Intel Xeon).", "r²SCAN single point with independent-particle optics (8 atoms, 243 k-points, 1 k-point for the optics, 22 empty bands): 9 s on 4 vCPUs (Intel Xeon).", "Together these used 6.3 vCPU-minutes."]}}